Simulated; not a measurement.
{"formula": "Fe5B2P", "space_group": "I4/mcm", "property": "magnetic ground state among collinear orders", "method": {"name": "r²SCAN", "program": "dft", "known_error": "On metals of V to Ni other than oxides and halides in our tests, it told rightly whether a magnet has a net moment or is an antiferromagnet in 82 of 96, made strong magnets' net moments 14% too large on average, and gave moments to 13 of 22 that have no magnetic order."}, "notes": ["The moments are spins alone, and a site's is that within a sphere whose radius is about 0.4 of its atom's shortest bond.", "A label such as Fe1 counts that element's sites, in the structure's order.", "Moments that are too large can reverse the polarisation's sign, as they do in iron.", "In our tests r²SCAN made most magnetic metals' net moments too large, a few by over half. A weak moment can be several times too large, and even a large one may not be real."], "caution": "Some of these results are doubtful; see the notes after them.", "structure": {"cell": {"a": 5.491, "c": 10.279}, "sites": [["Fe", "4c", 0, 0, 0], ["Fe", "16l", 0.1705, 0.6705, 0.1389], ["B", "8h", 0.3837, 0.8837, 0], ["P", "4a", 0, 0, 0.25]], "relaxed_in": "r²SCAN", "starting_structure": "a measured one from the Crystallography Open Database"}, "values": {"magnetic_order": "ferromagnetic", "kind_of_order_is_decided_in_this_method": true, "net_moment_μB_per_formula_unit": 11.11, "magnetisation_T": 1.67, "site_moments_μB": {"Fe1": 2.57, "Fe2": 2.22, "B": -0.09, "P": -0.05}, "spin_polarisation_at_fermi_level_percent": -50, "list_of_orders": [{"order": "parallel spins", "energy_meV_per_magnetic_atom": 0}, {"order": "spins opposed in none of the Fe1–Fe2 pairs at 2.49 Å, all of the Fe2–Fe2 pairs at 2.60 Å and none at 2.85 Å", "energy_meV_per_magnetic_atom": 17.9}, {"order": "spins opposed in half of the Fe1–Fe2 pairs at 2.49 Å, none of the Fe2–Fe2 pairs at 2.60 Å and all at 2.85 Å", "energy_meV_per_magnetic_atom": 109}, {"order": "spins opposed in all of the Fe1–Fe2 pairs at 2.49 Å, none of the Fe2–Fe2 pairs at 2.60 Å and none at 2.85 Å", "energy_meV_per_magnetic_atom": 245}]}, "measured": ["The measured magnetic order is ferromagnetic, at 2 K, by magnetometry, on a single crystal (Lamichhane et al., arXiv:1508.05629, 2015).", "The measured net moment is 8.6 μB per formula unit, with about 12% of the phosphorus replaced by boron, at 2 K, by magnetometry, on a single crystal (Lamichhane et al., arXiv:1508.05629, 2015).", "A real order can be non-collinear, or repeat over a longer distance than any of the few arrangements that are calculated.", "A measured moment includes the orbital part, which a calculation without spin–orbit coupling leaves out.", "Measured: net moment 1.07 μB/atom (with about 12% of the phosphorus replaced by boron, at 2 K, by magnetometry, on a single crystal).", "Measured: saturation moment per atom 1.075 μB (tetragonal Cr5B3-type, single crystal, magnetisation).", "Measured: saturation moment per atom 1.08 μB (tetragonal, extrapolated to 0 K)."], "ground_state": {"method": "r²SCAN", "program": "dft", "energy_above_hull_meV_per_atom": 0}, "notes_on_the_results": {"notes": ["By their coarse meshes of k-points, the list's energies can be several meV off.", "The polarisation is averaged over about 0.1 eV, and is negative since it favours the minority spin.", "This is the lowest state found from 21 collinear starts. The list's distances and energies, per Fe, are from rougher runs with fewer k-points, on the structure relaxed from parallel spins. With the two compared states relaxed and with the full k-points, the best other state lies 14.0 meV per Fe higher. The list leaves out further states, from +126 up."]}}